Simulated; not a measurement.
{"formula": "Na3BN2", "space_group": "P2_1/c", "property": "lattice thermal conductivity", "of": {"temperature_K": 600}, "method": {"name": "the phonons' Boltzmann equation with three-phonon, four-phonon and isotope scattering, and wave-like tunnelling between branches, on forces from r²SCAN", "program": "Our DFT code, phono3py 4.13 and FourPhonon 1.3, with our own scripts for the force constants", "known_error": "In our tests near 300 K, some in PBEsol, crystals that were too anharmonic for this method or had imaginary modes came out at 0.3 to 4 times the measured value."}, "notes": ["An element's sites are numbered in the order in which the structure lists them.", "Wavevectors q are in the reciprocal axes of the conventional cell.", "The remaining notes are on the crystal's structure and ground state.", "The gap in r²SCAN is typically 20 to 30% too narrow, by our tests."], "caution": "Some of these results are doubtful; see the notes after them.", "structure": {"cell": {"a": 5.679, "b": 7.887, "c": 7.819, "beta": 111.3}, "sites": [["Na", "4e", 0.24, 0.0206, 0.378], ["Na", "4e", 0.2513, 0.032, 0.9917], ["Na", "4e", 0.258, 0.7084, 0.1865], ["B", "4e", 0.2141, 0.178, 0.6764], ["N", "4e", 0.0097, 0.2204, 0.1296], ["N", "4e", 0.4173, 0.075, 0.7236]], "relaxed_in": "r²SCAN", "starting_structure": "a measured one from the Crystallography Open Database"}, "values": {"conductivity_W_per_m_K": null}, "ground_state": {"method": "r²SCAN", "program": "our DFT code", "energy_above_hull_meV_per_atom": 0, "magnetic_order": "none"}, "notes_on_the_results": {"notes": ["The conductivity isn't settled, since at 600 K the calculated widths of its phonons are on average 8.1% of their frequencies, and we trust this perturbation theory only up to 8%. Without four-phonon scattering, whose calculated rates are unsure once they are so high, the mean width would be 4.2%. The fitted force constants give no imaginary phonon.", "The solution itself came to 1.55 W/(m K), as a mean over directions. That and the figures below may be far off, and count as no values. In our tests, crystals that were too anharmonic mostly came out at 0.4 to 0.9 times their measured conductivities, but CuI at 4 times. The force constants were fitted to the forces in 70 randomly displaced supercells, with Born charges found by perturbation theory in our DFT code with r²SCAN.", "By direction, the solution came to 1.62 W/(m K) along a, 1.42 along b and 1.56 along c, and its principal values are 1.42, 1.53 and 1.70. The lowest lies along b.", "The heat capacity is 2.75 MJ/(m³ K). In displacements as large as classical thermal motion's, the cubic forces are 29% of the harmonic ones. The strongest bonds set that figure, which says little of a loosely held atom. Over all the modes, most of which carry little heat, the phonons' widths are on average 8.1% of their frequencies, and would be 4.2% without four-phonon scattering. Four-phonon collisions make 25% of the scattering of those that carry the heat.", "Half of the heat is carried by phonons below 64 cm⁻¹, and nine tenths below 192, in a spectrum that reaches 1727 and whose widest gap runs from 1041 to 1660. Half is carried by free paths of over 7.0 nm, in modes that hold 0.60% of the heat capacity. Half is carried by phonons that are faster than 3.2 km/s, and half by those that live longer than 1.6 ps. These medians follow whichever modes still carry the heat, so more scattering can raise them.", "By frequency, 33% of the heat is carried below 50 cm⁻¹, and from there, in steps of 25 cm⁻¹, the shares are 25, 17, 4, 3, 5, 4, 3 and 2%, with 4% above 250. By branch, counted from the lowest at each wavevector, the first 6 carry 27, 24, 23, 2, 1 and 0%, and the other 66 together 22%.", "These are the 8 modes with the largest shares of the heat on this mesh of 225 wavevectors, each with its number of equivalent wavevectors, its frequency, speed and lifetime, and their joint share: branch 3 at q = (1/9, 0, 0), ×2, 46 cm⁻¹, 6.4 km/s, 3.9 ps, 3.2%; branch 3 at q = (0, 0, 1/5), ×2, 57 cm⁻¹, 6.2 km/s, 2.9 ps, 2.8%; branch 3 at q = (0, 1/5, 1/5), ×4, 75 cm⁻¹, 5.7 km/s, 1.9 ps, 2.6%; branch 3 at q = (1/9, 0, −1/5), ×2, 56 cm⁻¹, 6.0 km/s, 2.7 ps, 2.5%; branch 1 at q = (0, 1/5, 0), ×2, 29 cm⁻¹, 3.4 km/s, 8.0 ps, 2.5%; branch 1 at q = (0, 0, 1/5), ×2, 29 cm⁻¹, 3.8 km/s, 6.5 ps, 2.5%; branch 1 at q = (1/9, 1/5, 0), ×4, 32 cm⁻¹, 3.0 km/s, 6.4 ps, 2.3%; branch 2 at q = (0, 0, 1/5), ×2, 34 cm⁻¹, 3.6 km/s, 6.7 ps, 2.3%. The modes nearest Γ also stand for the longer waves that the mesh misses, so their shares, and those of the lowest frequencies, depend on the mesh. The four-phonon rates are sampled at random, so the lifetime and share of a mode that is scattered mostly that way can be far off.", "It would be 22% higher without four-phonon scattering, the same with one isotope of each element, and the same by relaxation times, which treat every collision as resisting the flow. Tunnelling between modes gives 45% of it, or 0.71 W/(m K), which is left out of the shares of the heat above. Our own correction for the longest sound waves, which phono3py's mesh samples poorly, gives 10% of the conductivity. In grains of 100 nm, whose walls scatter every phonon, it is 1.47 W/(m K), or 95% as much. That includes 0.71 W/(m K) of tunnelling, which was calculated again with the walls' scattering added to the modes' widths. Of the heat in those grains, tunnelling aside, half is carried below 70 cm⁻¹ and nine tenths below 199, and the lowest three branches carry 72%. With tunnelling, the conductivity within such a grain is 1.54 W/(m K) along a, 1.34 along b and 1.47 along c. Tunnelling isn't calculated again for the mean values without four-phonon scattering and with one isotope of each element, but is held at 0.71 W/(m K).", "By the fitted force constants, the lowest optical mode at Γ is 105 cm⁻¹, with 88% of its kinetic energy on Na (51% on Na1 and 25% on Na2); and the lowest mode of the waves that double the cell, at q = (0, 1/2, 0), is 70 cm⁻¹, moving the atoms mostly along c, with 66% of its kinetic energy on Na (24% on Na1 and 21% on Na3) and 26% on N (14% on N2 and 12% on N1). A mode can be low because its atoms are heavy, so these shares needn't show which atom is held most loosely.", "At 600 K its phonons are strongly damped. Heat then also shifts their frequencies, which is left out, and can change the value by a third or more.", "A separate calculation of its harmonic spectrum, by frozen waves, found no imaginary mode at its own wavevectors.", "The remaining notes are on the crystal's structure and ground state.", "Only estimates put some other structures of this formula higher, so one may still be lower. They rest on stored DFT results in ABINIT's r²SCAN and our DFT code's r²SCAN+rVV10, shifted by a fit to the scale of our DFT code's r²SCAN. Only the shift depends on structures that a learned potential relaxed."]}, "run_times": {"this_property": ["Drawing of randomly displaced supercells: 2 s on 4 vCPUs (AMD EPYC).", "Our DFT code, r²SCAN single point, 74 runs: from 5 s (72 atoms, 4 k-points) to 25 s (120 atoms, 2×2×2 k-mesh) on 16 vCPUs, summing to 14 min.", "Our DFT code, r²SCAN DFPT permittivity and Born charges with their ground state (24 atoms, 48 k-points, further k-points of its own for the field's response): 31 s on 16 vCPUs (AMD EPYC).", "phono3py and FourPhonon, phonon Boltzmann transport with three-phonon scattering and randomly sampled four-phonon processes, after a fit of force constants to given forces (24 atoms, 225 three-phonon q-points): 6.5 min on 16 vCPUs (AMD EPYC).", "Together these used 5.6 vCPU-hours."]}}